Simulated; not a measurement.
{"formula": "Ni(VO)2(PO4)2", "space_group": "P2_1/c", "property": "surface energy and band edges", "of": {"face": "(0 1 0)", "termination": "half a plane of O, with V at 0.21 Å beneath it as cut"}, "method": {"name": "r²SCAN+U (U = 2.4 eV on Ni and 1 eV on V) on a slab, with HSE06 for the band edges that are marked so", "program": "dft", "known_error": "Magnets with a gap are untested, and on ten faces of other crystals ionisation energies were on average 0.8 eV too low in r²SCAN and 0.4 eV off in HSE06, and up to 1.7 and 1.1 too low. No slab in those tests had a U."}, "notes": ["The slab was started in the crystal's magnetic order, and no other was tried at the face.", "The moments are sizes, for each element's outermost atoms, however deep those lie. Each is within a sphere whose radius is about 0.4 of its atom's shortest bond, so a change in that bond at the face changes the value by that alone.", "The cut leaves half of one plane on each side, and a face that ends in a whole plane can have very different values.", "The cut breaks 12.9 V–O (1.90 to 2.28 Å) and 4.3 Ni–O (2.03 Å) bonds per nm², for the two new faces together.", "The slab is bare and stoichiometric. A learned potential (PET-OMat) chose its cut and starting positions, from which r²SCAN+U relaxed it, with its middle held. A reconstruction may have been missed.", "The remaining notes are on the crystal's structure and ground state.", "In our tests on oxides, the gap in r²SCAN with a U missed measured ones by 0.5 eV on average, and was about as often too wide as too narrow.", "r²SCAN+U can choose the wrong magnetic order, or give one to a crystal that really has none."], "caution": "Some of these results are doubtful; see the notes after them.", "structure": {"cell": {"a": 7.278, "b": 7.261, "c": 7.362, "beta": 120.01}, "sites": [["Ni", "2a", 0, 0, 0], ["V", "4e", 0.2596, 0.2226, 0.4589], ["P", "4e", 0.252, 0.6244, 0.2502], ["O", "4e", 0.0552, 0.7478, 0.6469], ["O", "4e", 0.2247, 0.0018, 0.9056], ["O", "4e", 0.231, 0.1576, 0.2307], ["O", "4e", 0.2651, 0.5081, 0.0861], ["O", "4e", 0.4429, 0.7493, 0.8626]], "relaxed_in": "r²SCAN+U (U = 2.4 eV on Ni and 1 eV on V)", "starting_structure": "a calculated one from the Materials Project", "slab": {"atoms": 180, "thickness_A": 21.8, "surface_cell": {"a": 7.36, "b": 12.6, "gamma": 90.4}}}, "values": {"surface_energy_J_per_m2": 1.38, "ionisation_energy_eV": 6.23, "electron_affinity_eV": 4.51, "ionisation_energy_hse06_eV": 7.23, "electron_affinity_hse06_eV": 3.91, "gap_at_face_eV": 1.71, "tensile_surface_stress_averaged_over_directions_N_per_m": -0.3, "outer_atoms_move_out_from_slab_middle_A": {"O": {"least": -0.1, "greatest": 0.11}}, "moment_within_spheres_of_topmost_atoms_μB": {"V": 0.66, "Ni": 1.66}, "their_moment_within_spheres_in_the_crystal_μB": {"V": 0.75, "Ni": 1.7}}, "ground_state": {"method": "r²SCAN+U", "program": "dft", "energy_above_hull_meV_per_atom": 0, "magnetic_order": "antiferromagnetic"}, "notes_on_the_results": {"notes": ["In HSE06 the crystal and the slab may have their open shells in different states, so its band edges are less sure.", "In the slab's middle, the orbitals that have a U started from the crystal's own filling. Near its faces they went on from a thinner slab's, which had started from that too. The free atoms were slightly shaken. Some or all of the outer V ions ended in another filling than the crystal's. The outer ions' other fillings weren't searched, and one may lie lower.", "Another cut of this face gives 1.33 J/m², as the mean of its two sides."]}, "run_times": {"this_property": ["The learned potential PET-OMat, first guess at the structure, which DFT may not use (60 atoms): 15 s on 4 vCPUs (AMD EPYC).", "The learned potential PET-OMat, screening and relaxations of candidate slabs, 8 runs: from 8 s (at most 96 atoms) to 26 min (at most 200 atoms, 9 faces) on 16 vCPUs (AMD EPYC), summing to 51 min.", "r²SCAN+U relaxation in a fixed cell, 10 runs (spin-polarised): from 91 s (60 atoms, 24 k-points, 6 steps) to 15 min (180 atoms, 6 k-points, cell with vacuum, 9 steps) on 16 vCPUs (AMD EPYC), summing to 84 min.", "r²SCAN+U single point, 11 runs (spin-polarised): from 27 s (60 atoms, 24 k-points) to 7.5 min (180 atoms, 6 k-points, cell with vacuum) on 16 vCPUs (AMD EPYC), summing to 32 min.", "r²SCAN+U single point, 4 runs (spin-polarised, cell with vacuum): from 50 s (120 atoms, 2 k-points) to 3.5 min (180 atoms, 6 k-points) on 16 vCPUs (AMD EPYC), summing to 6.0 min.", "r²SCAN+U single point with band energies, 3 runs (180 atoms, 6 k-points, bands at 17 k-points, spin-polarised, cell with vacuum): 12 to 14 min each on 16 vCPUs (AMD EPYC), summing to 40 min.", "HSE06 single point with band energies (60 atoms, 12 k-points, bands at 2 k-points, spin-polarised): 96 s on 32 vCPUs (AMD EPYC).", "r²SCAN+U single point with band energies (60 atoms, 12 k-points, bands at 1 k-point, spin-polarised): 23 s on 16 vCPUs (AMD EPYC).", "HSE06 single point, with its SCF unconverged, 3 runs (120 atoms, 2 k-points, spin-polarised, cell with vacuum): 17 to 21 min each on 32 vCPUs (AMD EPYC), summing to 57 min.", "HSE06 single point, 3 runs (120 atoms, 2 k-points, spin-polarised, cell with vacuum): 1.7 h each on 32 vCPUs (AMD EPYC), summing to 5.1 h.", "Together these used 251 vCPU-hours.", "These runs were for 4 cuts of its faces together."]}}